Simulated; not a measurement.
{"formula": "DyTaO4", "space_group": "P2/c", "property": "band gap under pressure", "method": {"name": "r²SCAN, from cells of slightly less and more volume with the shape and atoms relaxed, at 0 K", "program": "our DFT code", "known_error": "In our tests of r²SCAN on nine mostly stiff crystals without moments, the gap's dE/d ln V was on average 1.0 eV from the measured one and its dE/dP 7 meV per GPa, though a soft crystal's error per GPa can be many times that; none of those tests used our PAW files with 4f in the core."}, "notes": ["With 4f held in the core, the band edges are those of the other electrons, and the real crystal may have a 4f level between them.", "The slopes leave out spin–orbit coupling, which can change them.", "The remaining notes are on the crystal's structure and ground state.", "Dy is calculated as trivalent, with its 4f electrons held in the core, so their moment and levels are left out. Its PAW file is pslibrary's, regenerated with an added f projector that was set by agreement with VASP.", "The gap in r²SCAN is usually too narrow, but the 4f levels that are left out, above all Pr's and Tb's, can really lie inside a wide gap, and make the real one narrower still.", "The ground state's values with spin–orbit coupling are our DFT code's without it, plus the changes that VASP finds in r²SCAN, since our DFT code can't add it with our PAW files that hold 4f electrons in the core."], "caution": "Some of these results are doubtful; see the notes after them.", "values": {"gap_slope_with_pressure_meV_per_GPa": null, "gap_slope_with_log_volume_eV": null, "least_direct_gap_slope_with_log_volume_eV": -1.61, "hydrostatic_bulk_modulus_GPa": 160}, "structure": {"cell": {"a": 5.111, "b": 5.439, "c": 5.303, "beta": 96.5}, "sites": [["Dy", "2e", 0, 0.2351, 0.25], ["Ta", "2f", 0.5, 0.6958, 0.25], ["O", "4g", 0.2512, 0.0822, 0.599], ["O", "4g", 0.2673, 0.438, 0.9904]], "relaxed_in": "r²SCAN", "starting_structure": "a calculated one from the Materials Project"}, "ground_state": {"method": "r²SCAN", "program": "our DFT code", "energy_above_hull_meV_per_atom": 0, "band_gap_eV": 4.57, "band_gap_with_spin_orbit_eV": 4.52, "magnetic_order_without_4f_moments": "none"}, "notes_on_the_results": {"notes": ["With 2% less and more volume (steps of 0.02 in ln V), and the shape and atoms relaxed, the pressure changes by +3.39 and −3.02 GPa, which is a bulk modulus of 160 GPa. Each 1% of volume changes a by 0.24%, b by 0.54% and c by 0.23%, and the angles too.", "The r²SCAN gap changes by +10 meV when squeezed and by −1 meV when stretched. Those make no single slope. The squeezed side alone gives a dE/d ln V of −0.51 eV and the stretched side −0.05, and neither counts as a result.", "The least direct gap changes by +31 meV when squeezed and by −33 meV when stretched, so its dE/d ln V is −1.61 eV and its dE/dP is 10.1 meV per GPa."]}, "run_times": {"this_property": ["Our DFT code, r²SCAN relaxation in a fixed cell, 9 runs (12 atoms, 280 k-points): from 11 s (2 steps) to 20 s (6 steps) on 16 vCPUs (AMD EPYC), summing to 2.5 min.", "Our DFT code, r²SCAN single point with band energies, 3 runs (12 atoms, 72 k-points, bands at 83 k-points): 13 to 14 s each on 4 vCPUs (Intel Xeon), summing to 40 s.", "Together these used 43 vCPU-minutes."]}}